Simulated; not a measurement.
{"formula": "TiMn2Pt8", "space_group": "C2/m", "property": "orbital make-up of the electronic states", "method": {"name": "r²SCAN, with Löwdin's projections of the states", "program": "our DFT code", "known_error": "In our tests on 61 crystals, our DFT code and VASP agreed within 0.05 eV on a centre and 1 point on a share nine times in ten, but another choice of orbitals often changes a share by 10 to 60% of itself, and typically moves a centre by 0.1 eV, or by 0.3 for an early metal's d and 0.7 for a metal's p."}, "notes": ["Our DFT code projects the states on free atoms' orbitals, made orthogonal by Löwdin's method, and our own script averages over energy, so counts and shares are approximate.", "A shell's centre is the mean energy of the middle 80% of its filled states, over all its element's atoms, and its marks are the means around their 10% and 90% points. Its count includes its share of the bonds, so a formally empty shell has one too.", "Energies are from the Fermi level, and states are counted down to −12 eV, or −17 for Ti 3d. A shell may have gaps between its marks, so its centre is a mean and needn't be a level. Weight in a distant band can pull a mark far out, and the centre too.", "Densities of states are of both spins, and are converged to about 5%, except beside narrow peaks and in dips. Those at the Fermi level are averaged over about 0.1 eV, so beside a steep edge they take in its tail.", "The rest of the states lies in shells that aren't named, such as most elements' outer s, or in no orbital, as between the atoms. Most metals' empty p shells aren't projected on, so their neighbours' counts and shares take in part of that weight.", "These states are calculated without spin–orbit coupling, which would split Pt 5d.", "The remaining notes are on the crystal's structure and ground state.", "r²SCAN can give a metal moments that are too large, or that the real one lacks, and can choose the wrong order."], "values": {"filled_shells": {"Ti 3d": {"electrons_per_atom": 2.7, "centre_eV": -2.9, "lower_mark_eV": -6.0, "upper_mark_eV": -0.5}, "Mn 3d": {"electrons_per_atom": 5.5, "centre_eV": -3.1, "lower_mark_eV": -5.3, "upper_mark_eV": -1.2}, "Pt 5d": {"electrons_per_atom": 9.0, "centre_eV": -3.55, "lower_mark_eV": -6.0, "upper_mark_eV": -1.0}}, "states_at_the_fermi_level_per_eV_per_atom": 0.73, "mean_states_per_eV_per_atom_in_ranges_from_the_fermi_level": {"−1.5 to 0 eV": 0.92, "−0.3 to 0 eV": 0.76, "0 to 0.3 eV": 0.71, "0 to 1.5 eV": 0.58}, "shares_at_the_fermi_level_percent": {"Pt 5d": 69, "Ti 3d": 10, "Mn 3d": 7, "the rest": 14}, "states_at_the_fermi_level_per_eV_per_atom_of_its_element": {"Ti 3d": 0.8, "Mn 3d": 0.27, "Pt 5d": 0.69}}, "structure": {"cell": {"a": 14.03, "b": 3.949, "c": 6.234, "beta": 106.46}, "sites": [["Ti", "2a", 0, 0, 0], ["Mn", "4i", 0.2753, 0, 0.3598], ["Pt", "4i", 0.094, 0, 0.4467], ["Pt", "4i", 0.1811, 0, 0.9187], ["Pt", "4i", 0.3641, 0, 0.8164], ["Pt", "4i", 0.453, 0, 0.2748]], "relaxed_in": "r²SCAN", "starting_structure": "a calculated one from the Alexandria database"}, "ground_state": {"method": "r²SCAN", "program": "our DFT code", "energy_above_hull_meV_per_atom": 90, "magnetic_order": "antiferromagnetic"}, "notes_on_the_results": {"notes": ["Within 1.5 eV of the Fermi level the density of states, per eV and atom and averaged over about 0.1 eV, is highest (1.26) at the lower end of that range. Within 1.5 eV of the Fermi level it is lowest (0.42) at +1.10 eV."]}, "run_times": {"this_property": ["Our DFT code, r²SCAN single point with density of states (22 atoms, 9×9×9 k-mesh, 17×17×17 k-mesh for the density of states, spin-polarised): 22 min on 16 vCPUs (Intel Xeon)."]}}